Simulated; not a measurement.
{"formula": "Ba2BiAlS5", "space_group": "Pnma", "property": "Bader charges", "method": {"name": "r²SCAN+rVV10, with Bader's analysis of the density", "program": "our DFT code", "known_error": "In our tests on over 100 crystals, our DFT code's and VASP's mean charges of an element differed by 0.01 e in the median, and by about 0.3 e at most, in perchlorates, where our DFT code's match a calculation with all the electrons."}, "notes": ["Sites are numbered by element in the order of the structure's list, and are given only where an element's atoms differ by 0.05 e or more.", "A Bader charge is not an oxidation state: in a salt it's usually smaller, and in an alloy it also counts how the atoms share the space.", "Our own script averages the atoms' charges, and gives any maximum of the density on a bond between two like atoms of a non-metal or metalloid to those atoms.", "The values leave out spin–orbit coupling.", "The remaining notes are on the crystal's structure and ground state.", "Without spin–orbit coupling, the gap in r²SCAN+rVV10 of a compound of Pb, Bi or Po can be far wider than the real one, as it is in PbTe and Bi₂Te₃.", "With spin–orbit coupling a gap in r²SCAN+rVV10 is usually too narrow, so it needn't be nearer the real one than the gap without."], "caution": "The crystal's structure or ground state is in some doubt; see the notes after the results.", "values": {"mean_charges_e": {"Ba": 1.51, "Bi": 1.35, "Al": 2.33, "S": -1.34}, "charges_of_unlike_sites_e": {"S1": -1.49, "S2": -1.5, "S3": -1.13, "S4": -1.29}, "mean_basin_volumes_Å3": {"Ba": 26.7, "Bi": 23.7, "Al": 4.9, "S": 31.8}}, "structure": {"cell": {"a": 12.151, "b": 8.916, "c": 8.901}, "sites": [["Ba", "8d", 0.1774, 0.0094, 0.114], ["Bi", "4c", 0.4842, 0.25, 0.9595], ["Al", "4c", 0.4054, 0.25, 0.3246], ["S", "4c", 0.0046, 0.25, 0.9695], ["S", "4c", 0.2265, 0.25, 0.3781], ["S", "4c", 0.2859, 0.25, 0.869], ["S", "8d", 0.0549, 0.5506, 0.6768]], "relaxed_in": "r²SCAN+rVV10", "starting_structure": "a guess, made by putting other elements into another crystal's structure, and relaxing or resizing it with learned potentials"}, "ground_state": {"method": "r²SCAN+rVV10", "program": "our DFT code", "energy_above_hull_meV_per_atom": 0, "magnetic_order": "none"}, "notes_on_the_results": {"notes": ["The remaining notes are on the crystal's structure and ground state.", "The ground state's band edges weren't searched for again with spin–orbit coupling, so its gap with that may be too wide."]}, "run_times": {"this_property": ["Our DFT code, r²SCAN+rVV10 single point with Bader charges (36 atoms, 36 k-points): 32 s on 16 vCPUs (AMD EPYC)."]}}